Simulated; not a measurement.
{"subject": "Segregation of C in place of Si, at charge 0, to the Σ5 (210)[001] symmetric tilt boundary of Si (diamond)", "series": ["Guests in place of Si at the Σ5 (210)[001] symmetric tilt boundary of Si (diamond), in which the guest or its charge changes", "C in place of Si, at charge 0, at the grain boundaries of Si (diamond), in which the boundary changes"], "method": "Plane-wave PAW r²SCAN, at a cutoff of 390 eV, with no spin–orbit coupling, zero-point energy or entropy. The periodic cell has 144 sites and one guest for every 0.99 nm² of the boundary, 10.2 Å from its images. Its size is fixed, and its second boundary is 14.6 Å away. The learned potential PET-MAD proposed forms at the boundary from 33 starts. r²SCAN relaxed 7 of those forms, mostly the likeliest to be lowest, and then 9 distortions of its lowest. The perfect crystal, in a cell of 216 sites, was searched likewise. Throughout, the perfect crystal included, the guest replaces one Si atom. It may prefer another sort of site, which isn't compared here. A guest beside a vacancy wasn't tried, and a large one may lie lower there. Relaxations ran to 0.015 eV/Å, looser than the program's default, on 5 k-points with a Gaussian smearing of 0.01 eV. Each energy is a single point, with a search for lower electronic states, extrapolated to no smearing. The other cells' meshes are about as dense. The other methods are such single points on r²SCAN's lowest structures, scaled to their own volume of Si: HSE06 (390 eV, lengths × 0.999), DD-PBE0 (390 eV, lengths × 1.0024) and PBEsol (390 eV, lengths × 0.9978). DD-PBE0 is the dielectric-dependent hybrid, with 8.5% of exact exchange, from r²SCAN's ε∞ of the crystal. The hybrids' search is the program's lighter one, without its test of stability. Levels are one-electron energies, averaged over the k-points and counted from the perfect crystal's valence edge in the same method. Up to four near the gap are listed, if they lie in it or have a fifth of their weight near the guest. Neighbours are an element's atoms up to 1.25 times as far as its nearest. A segregation energy is a form's energy less that of the guest's lowest form in the perfect crystal, so a negative one means that the boundary binds it. Whether the guest would dissolve or precipitate isn't tested.", "known_errors": "In our tests on 11 cases in semiconductors, twice the area moved the lowest segregation energy by 0.02 eV on average (5% of the mean size, and at most 0.15 eV). Harder searches on other potentials found a form over 0.05 eV lower, in the bulk or at the boundary, in none of 20 random cases.", "lab_check": "Too few measurements could be compared to pass or fail our segregation energies in semiconductors. The mean error of r²SCAN was 0.62 eV for 3 enthalpies in polycrystalline Si (52% of their size, with all of ours too weakly bound). The median of three of our higher-energy boundaries stood for a polycrystal.", "clean_boundary": {"method": "r²SCAN", "crystal": "diamond", "sigma": 5, "disorientation_deg": 36.87, "energy_J_m2": 0.424, "excess_volume_A": 0.03, "work_of_separation_J_m2": 2.96, "roomiest_hole_radius_A": 2.53, "roomiest_hole_radius_in_the_bulk_A": 2.36, "repeat_in_coincidence_cells": 1, "found_by": "A search of 1,396 trials on interatomic potentials, ranked by the learned PET-MAD, varied the grains' slide, the boundary's number of atoms and its repeat, at the crystal's composition. r²SCAN relaxed the lowest candidates, and this is the lowest of those that ended soundly, or the simplest that ties with it."}, "gap_of_the_perfect_crystal_eV": {"r²SCAN": 0.77, "HSE06": 1.14, "DD-PBE0": 0.99, "PBEsol": 0.47}, "in_the_perfect_crystal": [{"form": "in place of Si", "r²SCAN": {"site_without_the_guest": {"neighbours": "4 Si at a mean 2.36 Å", "Voronoi_volume_A3": 20.2}, "guest_to_neighbours_A": {"Si": [2.01, 2.01, 2.02, 2.02]}, "guest_Voronoi_volume_A3": 13.6, "largest_move_of_the_host_A": 0.34, "guest_Bader_charge_e": -2.48, "levels": []}, "HSE06": {"levels": []}}], "at_the_boundary": [{"form": "in place of Si, 2.6 Å from the plane (the tightest site)", "such_places_per_nm2": 6.04, "r²SCAN": {"site_without_the_guest": {"neighbours": "4 Si at a mean 2.34 Å", "Voronoi_volume_A3": 19.5}, "guest_to_neighbours_A": {"Si": [1.97, 1.98, 2.0, 2.02]}, "guest_Voronoi_volume_A3": 13.0, "largest_move_of_the_host_A": 0.37, "guest_Bader_charge_e": -2.54, "levels": [], "segregation_energy_eV": -0.43}, "HSE06": {"levels": []}}, {"form": "in place of Si, 1.9 Å from the plane", "such_places_per_nm2": 6.04, "r²SCAN": {"site_without_the_guest": {"neighbours": "4 Si at a mean 2.34 Å", "Voronoi_volume_A3": 20.2}, "guest_to_neighbours_A": {"Si": [1.99, 2.0, 2.0, 2.02]}, "guest_Voronoi_volume_A3": 13.5, "largest_move_of_the_host_A": 0.38, "guest_Bader_charge_e": -2.51, "levels": [], "segregation_energy_eV": -0.23}}, {"form": "in place of Si, 0.8 Å from the plane", "such_places_per_nm2": 6.04, "r²SCAN": {"site_without_the_guest": {"neighbours": "4 Si at a mean 2.35 Å", "Voronoi_volume_A3": 20.2}, "guest_to_neighbours_A": {"Si": [1.96, 1.98, 2.03, 2.05]}, "guest_Voronoi_volume_A3": 13.7, "largest_move_of_the_host_A": 0.39, "guest_Bader_charge_e": -2.49, "levels": [], "segregation_energy_eV": -0.22}}, {"form": "in place of Si, on the plane", "such_places_per_nm2": 3.02, "r²SCAN": {"site_without_the_guest": {"neighbours": "4 Si at a mean 2.37 Å", "Voronoi_volume_A3": 20.4}, "guest_to_neighbours_A": {"Si": [1.98, 1.98, 2.06, 2.06]}, "guest_Voronoi_volume_A3": 13.8, "largest_move_of_the_host_A": 0.38, "guest_Bader_charge_e": -2.44, "levels": [], "segregation_energy_eV": 0.06}}, {"form": "in place of Si, 3.6 Å from the plane", "such_places_per_nm2": 6.04, "r²SCAN": {"site_without_the_guest": {"neighbours": "4 Si at a mean 2.36 Å", "Voronoi_volume_A3": 20.3}, "guest_to_neighbours_A": {"Si": [2.01, 2.02, 2.02, 2.02]}, "guest_Voronoi_volume_A3": 13.7, "largest_move_of_the_host_A": 0.37, "guest_Bader_charge_e": -2.46, "levels": [], "segregation_energy_eV": 0.11}}, {"form": "in place of Si, 1.1 Å from the plane (the roomiest site)", "such_places_per_nm2": 6.04, "r²SCAN": {"site_without_the_guest": {"neighbours": "4 Si at a mean 2.37 Å", "Voronoi_volume_A3": 21.0}, "guest_to_neighbours_A": {"Si": [1.97, 1.98, 2.06, 2.08]}, "guest_Voronoi_volume_A3": 14.1, "largest_move_of_the_host_A": 0.4, "guest_Bader_charge_e": -2.43, "levels": [], "segregation_energy_eV": 0.27}}], "lowest_form": {"segregation_energy_eV": {"r²SCAN": -0.43, "HSE06": -0.44, "DD-PBE0": -0.42, "PBEsol": -0.38}, "agreement": "The methods agree on the sign. In r²SCAN, HSE06, DD-PBE0 and PBEsol the boundary binds the guest. They span 0.06 eV, or 14% of the largest.", "RPA": {"method": "The RPA on r²SCAN's closed-shell orbitals and structures, at 510 eV, with the guest at the boundary and in a grain's middle. Its 2×2×1 mesh and its screening cutoff of 250 eV weren't converged. Its difference from r²SCAN on that mesh is added to r²SCAN's value.", "segregation_energy_eV": -0.43}}, "structure": {"about": "The lowest form at the boundary, relaxed in r²SCAN, in Å, from the guest outwards. The boundary is normal to z.", "cell": [[8.166, 6.087, 0.0], [-8.166, 6.087, 0.0], [0.0, 0.0, 29.277]], "atoms": "C 0.00 0.00 0.00; Si -1.17 0.50 -1.50; Si -1.10 -0.53 1.55; Si 1.16 1.52 0.58; Si 1.20 -1.59 -0.36; Si 0.54 -0.61 3.27; Si 2.33 0.76 2.49; Si 0.04 1.19 -3.45; Si -2.66 -1.26 -2.18; Si -2.62 2.37 -1.05; Si 2.70 -1.24 -2.21; Si 0.04 -3.58 -1.07; Si 2.70 2.36 -1.06; Si 0.09 3.47 1.41; Si -2.52 -2.43 1.41; Si 2.72 -2.42 1.39; Si -3.04 0.79 2.44; Si 1.40 -0.64 -4.09; Si -1.34 -3.06 -2.91; Si 1.39 3.05 -2.89; Si -1.33 4.24 -0.39; Si 4.08 0.61 -1.82; Si -4.07 -1.91 -0.36; Si 4.15 -0.62 1.77; Si -1.33 -4.31 0.69; Si -4.14 1.84 0.67; Si 1.86 -2.50 3.63; Si -0.75 0.01 5.10; Si -0.84 3.56 3.64; Si -2.13 1.76 4.37; Si 0.02 -2.44 -4.74; Si 0.01 4.86 -2.25; Si -5.44 0.01 -0.03; Si 5.44 0.03 -0.04; Si -3.49 -2.47 3.63; Si -4.01 -0.63 -4.04; Si -1.34 1.81 -5.29; Si 3.34 1.81 4.33; Si -4.05 3.02 -2.85; Si -4.84 -0.62 3.26; Si -0.35 -5.39 2.52; Si 0.61 -4.33 4.38; Si -2.12 -1.86 5.50; Si -2.68 -0.03 -5.89; Si 2.77 -0.03 -5.91; Si -2.72 3.64 -4.71; Si 2.77 3.65 -4.71; Si -5.40 1.23 -3.57; Si 3.29 -1.85 5.47; Si 5.48 1.22 -3.59; Si 5.98 -0.65 3.29; Si 1.96 2.44 6.15; Si 4.69 0.03 5.09; Si 0.63 0.61 6.87; Si 0.59 4.24 5.47; Si -1.32 -1.84 -6.58; Si -6.71 -0.72 1.77; Si 1.39 -4.25 -5.39; Si 4.11 1.84 -5.40; Si -6.80 0.66 -1.79; Si -0.77 -3.68 6.17; Si -3.51 2.42 6.16; Si 0.02 2.44 -7.16; Si 1.98 -1.26 7.36; Si 1.37 0.58 -7.69; Si 1.42 4.25 -6.56; Si 4.12 -1.85 -6.58; Si -6.15 0.02 5.08; Si 6.83 -0.64 -4.10; Si -3.46 -1.26 7.37; Si -4.82 0.60 6.89; Si 0.06 -1.24 -8.42; Si -2.70 -3.64 -7.23; Si 2.74 -3.64 -7.23; Si 0.60 -3.06 8.01; Si -4.07 0.58 -7.68; Si -0.76 1.22 8.67; Si -2.12 3.03 7.99; Si -0.74 4.83 7.35; Si 3.32 3.03 8.00; Si 6.05 0.60 6.88; Si -2.11 -0.65 9.21; Si -1.30 3.03 -9.07; Si 1.42 -3.05 -9.11; Si 3.33 -0.65 9.21; Si -2.70 1.17 -9.47; Si 2.73 1.17 -9.48; Si 4.68 1.22 8.68; Si -8.12 -0.03 -5.91; Si -5.38 -1.24 -8.41; Si 5.50 -1.24 -8.41; Si -0.74 -2.46 9.86; Si 6.82 0.58 -7.70; Si -1.33 -0.60 -10.21; Si -4.03 -3.05 -9.12; Si 0.61 1.83 10.50; Si 1.97 3.63 9.85; Si 0.01 -4.92 -9.49; Si 0.60 5.44 9.20; Si -6.21 1.21 8.68; Si 4.11 -0.60 -10.20; Si 4.70 -2.45 9.85; Si 1.95 -0.04 11.03; Si -2.61 -2.40 -10.97; Si -2.12 -4.26 10.50; Si 0.11 3.68 -10.94; Si 1.45 1.80 -11.31; Si -3.48 -0.04 11.03; Si 2.84 -2.40 -10.96; Si -4.83 1.83 10.50; Si 0.60 -1.85 11.71; Si -0.36 0.42 -12.08; Si -3.99 1.80 -11.30; Si -1.27 -4.28 -11.32; Si -6.78 -0.60 -10.20; Si -0.74 2.44 12.35; Si -2.13 4.24 11.70; Si -4.85 -1.85 11.70; Si -2.10 0.58 12.82; Si 1.98 -3.65 12.35; Si 5.08 0.42 -12.07; Si -2.17 1.80 -12.83; Si 3.34 0.58 12.82; Si 7.40 -0.04 11.03; Si 3.27 1.80 -12.84; Si -5.80 0.42 -12.07; Si 4.70 2.44 12.35; Si 1.89 -2.40 -13.19; Si 0.55 -4.29 -12.84; Si -0.78 -1.25 13.54; Si -0.83 3.68 -13.18; Si -3.56 -2.40 -13.19; Si 0.62 -5.51 12.82; Si 0.61 -0.60 -13.94; Si 4.66 -1.25 13.54; Si 0.58 3.04 14.24; Si -2.14 -3.05 14.23; Si -4.83 -0.60 -13.95; Si 1.99 1.16 14.61; Si 3.31 -3.05 14.23; Si -6.23 -1.25 13.54; Si -3.46 1.17 14.61; Si 6.06 -0.60 -13.94; Si -0.74 -4.92 14.61"}, "run_times": ["relaxations with the learned potential PET-MAD, which propose the guest's sites, 2 runs (144 to 216 atoms): 55 to 110 s each on 16 vCPUs (AMD EPYC, Intel Xeon).", "r²SCAN relaxation, 29 runs (144 to 216 atoms): 60 to 699 s each on 8 vCPUs (AMD EPYC, AMD EPYC 9755, AMD EPYC 9845, Intel Xeon).", "r²SCAN single point, with a search for lower electronic states, in the DFT code (216 atoms): 13 s on one H200.", "r²SCAN single point, with a search for lower electronic states, in the DFT code (216 atoms): 219 s on 16 vCPUs (AMD EPYC).", "r²SCAN band edges of the perfect crystal (2 atoms): 3 s on 16 vCPUs (AMD EPYC).", "r²SCAN single point, with a search for lower electronic states, in the DFT code, 13 runs (144 atoms): 184 to 370 s each on 8 vCPUs (AMD EPYC, AMD EPYC 9755, Intel Xeon 6975P-C).", "HSE06 stresses of the perfect crystal, for its lattice, in the DFT code (2 atoms): 7 s on 16 vCPUs (AMD EPYC).", "HSE06 single point, with a search for lower electronic states, in the DFT code, 4 runs (144 to 216 atoms): 23 to 43 s each on one H100.", "HSE06 band edges of the perfect crystal (2 atoms): 5 s on 16 vCPUs (AMD EPYC).", "r²SCAN electronic permittivity of the perfect crystal (2 atoms): 3 s on 16 vCPUs (AMD EPYC).", "DD-PBE0 stresses of the perfect crystal, for its lattice, in the DFT code (2 atoms): 12 s on 16 vCPUs (AMD EPYC).", "DD-PBE0 single point, with a search for lower electronic states, in the DFT code, 4 runs (144 to 216 atoms): 22 to 39 s each on one H100.", "DD-PBE0 band edges of the perfect crystal (2 atoms): 5 s on 16 vCPUs (AMD EPYC).", "PBEsol stresses of the perfect crystal, for its lattice, in the DFT code (2 atoms): 3 s on 16 vCPUs (AMD EPYC).", "PBEsol single point, with a search for lower electronic states, in the DFT code, 2 runs (216 atoms): 219 to 236 s each on 16 vCPUs (AMD EPYC 9755, Intel Xeon 6975P-C).", "PBEsol band edges of the perfect crystal (2 atoms): 4 s on 16 vCPUs (AMD EPYC).", "RPA single point on r²SCAN's orbitals in the DFT code, 2 runs (144 atoms): 226 to 230 s each on one H100.", "PBEsol single point, with a search for lower electronic states, in the DFT code, 2 runs (144 atoms): 239 to 264 s each on 8 vCPUs (AMD EPYC 9755)."]}